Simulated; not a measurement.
{"formula": "Sr2MgPaS5", "space_group": "Cmc2_1", "property": "effective masses", "method": {"name": "r²SCAN without spin–orbit coupling or phonons, as the bare bands' conductivity masses, averaged over each edge's carriers at 300 K", "program": "The DFT code and BoltzTraP2 26.3.1", "known_error": "We have no test on magnets or on bands as narrow as its holes', whose masses depend strongly on the functional, and whose real carriers often hop as small polarons."}, "notes": ["A carrier's mass is the harmonic mean over directions.", "The distance to the next band is the least at one k-point, among the states within 0.1 eV of the edge.", "The masses are averaged over magnetic domains.", "Spin–orbit coupling splits a degenerate valence top, and can make the holes' density-of-states mass lighter.", "The moments are held in their order, which a real crystal may have lost at 300 K. Another order, even of nearly the same energy, can halve or double a heavy mass.", "Values are capped at 50 mₑ. A heavier mass is only rough, and the interpolation's noise can make it far too light.", "In reality an actinide's 5f bands are much changed by spin–orbit coupling and by correlation, which are left out, so the figures for any edge that is made of them are only a rough guide.", "The remaining notes are on the crystal's structure and ground state.", "Few compounds of Pa have been made, so a missing competing phase is likelier than usual.", "A partly filled 5f shell has several states in r²SCAN, and a calculation can end in one that is up to 0.1 eV per atom above the lowest, with another gap and another ranking of the magnetic orders.", "r²SCAN puts the filled 5f levels of protactinium too high and the empty ones too low, so the real gap may be much wider than r²SCAN's.", "With spin–orbit coupling a gap in r²SCAN is usually too narrow, so it needn't be nearer the real one than the gap without.", "r²SCAN can choose the wrong magnetic order, or give one to a crystal that really has none."], "caution": "Some of these results are doubtful; see the notes after them.", "values": {"electron_mass_mₑ": 1.3, "electron_masses_by_direction_mₑ": {"along c": 0.7, "along a": 1.9, "along b": 2.6}, "electron_density_of_states_mass_mₑ": 1.2, "effective_density_of_conduction_states_at_300_K_per_cm3": 3.5e+19, "distance_to_the_next_conduction_band_of_its_spin_eV": 0.22, "hole_mass_mₑ": "over 50", "hole_masses_by_direction_mₑ": {"along a": "over 50", "along c": "over 50", "along b": "over 50"}, "hole_density_of_states_mass_mₑ": 25, "effective_density_of_valence_states_at_300_K_per_cm3": 3e+21, "distance_to_the_next_valence_band_of_its_spin_eV": 0.0}, "structure": {"cell": {"a": 4.123, "b": 17.15, "c": 12.639}, "sites": [["Sr", "4a", 0, 0.1029, 0], ["Sr", "4a", 0, 0.1256, 0.3856], ["Mg", "4a", 0, 0.4796, 0.224], ["Pa", "4a", 0, 0.2133, 0.6753], ["S", "4a", 0, 0.0572, 0.635], ["S", "4a", 0, 0.2813, 0.0294], ["S", "4a", 0, 0.3041, 0.3162], ["S", "4a", 0, 0.3713, 0.6853], ["S", "4a", 0, 0.4978, 0.9103]], "relaxed_in": "r²SCAN", "starting_structure": "a calculated one from the Alexandria database"}, "ground_state": {"method": "r²SCAN", "program": "dft", "energy_above_hull_meV_per_atom": 40, "magnetic_order": "antiferromagnetic"}, "notes_on_the_results": {"notes": ["Holes: 220 mₑ along a, 350 along c and 960 along b, with a harmonic mean of 350. Their density-of-states mass, with all bands and valleys, is 24.5 mₑ. Two bands of one spin meet at the edge, to within 5 meV.", "The gap of these bands, 0.57 eV, is well under HSE06's, 1.80, so their edges may be other states than the real ones, or have other shapes.", "The magnetic cell is twice as large as the crystal's primitive cell. That folds the bands, so the next band can be the same one, brought from another wavevector.", "The remaining notes are on the crystal's structure and ground state.", "The ground state's moments on protactinium are the spins alone, without the orbital moments that spin–orbit coupling brings. The real moments on protactinium, and their order, may be quite different, or they may vanish.", "The ground state's band edges weren't searched for again with spin–orbit coupling, so its gap with that may be too wide."]}, "run_times": {"this_property": ["r²SCAN single point with band energies, 6 runs (36 atoms, 48 k-points, spin-polarised): from 83 s (bands at 1 k-point) to 17 min (bands at 320 k-points) on 16 vCPUs (Intel Xeon), summing to 51 min.", "BoltzTraP2, band interpolation and Boltzmann transport (36 atoms, 16 bands, 355 irreducible k-points): 4 s on 4 vCPUs (AMD EPYC).", "Together these used 14 vCPU-hours."]}}